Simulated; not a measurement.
{"material": "amorphous Sn₇₁Ga₁₆Mg₁₃ oxide", "nominal_atomic_percent": {"Ga": 5.73, "Mg": 4.66, "O": 64.16, "Sn": 25.45}, "how_its_cells_were_made": "The learned potential PET-MAD-S 1.6 cooled 6 melts of about 102 atoms (starting temperature 3100 to 3600 K) at 67 to 79 K/ps, with its pressure corrected to DFT's, to 45% of their starting temperature, and then to 300 K in a few ps. VASP, in r²SCAN+rVV10 without spin, then relaxed each glass's atoms and volume at 0 K. Springs kept the hot anions from pairing. So fast a quench leaves more disorder than a real glass has, and the composition may really crystallise or unmix.", "cell": "Number 1 of 6. One cell's values scatter about the glass's.", "atoms_in_the_cell": {"Ga": 6, "Mg": 5, "O": 66, "Sn": 26}, "structure": {"method": "A learned potential's quench, last relaxed in r²SCAN+rVV10 by our DFT code.", "cubic_cell_side_angstrom": 10.85, "positions_angstrom": {"Ga": [[9.12, 0.52, 10.82], [8.82, 1.39, 7.58], [6.38, 5.49, 1.04], [1.68, 2.73, 3.34], [9.03, 8.27, 7.21], [6.68, 4.13, 8.4]], "Mg": [[10.46, 7.39, 4.64], [1.2, 4.79, 9.49], [5.88, 8.21, 4.41], [4.16, 5.05, 2.77], [8.34, 6.18, 2.71]], "O": [[1.51, 1.31, 9.02], [6.22, 5.7, 2.98], [5.06, 0.15, 5.79], [3.57, 2.16, 3.72], [4.53, 1.99, 0.66], [1.4, 8.19, 5.18], [10.19, 6.54, 6.7], [7.02, 0.88, 8.45], [7.96, 0.44, 6.17], [3.51, 10.28, 0.85], [8.55, 9.97, 1.12], [4.06, 8.2, 5.26], [0.81, 5.89, 4.11], [4.5, 0.3, 8.82], [10.39, 10.4, 3.44], [10.54, 8.72, 8.15], [1.91, 3.35, 10.84], [7.52, 1.51, 0.41], [2.44, 6.14, 6.6], [10.68, 3.49, 2.67], [9.47, 0.28, 9.03], [1.44, 6.7, 8.93], [5.66, 3.58, 6.56], [9.9, 5.21, 9.48], [0.03, 10.74, 0.44], [3.15, 10.09, 3.45], [10.7, 0.79, 6.92], [0.68, 2.66, 4.92], [2.38, 4.26, 2.64], [1.36, 8.46, 1.71], [7.37, 7.24, 1.02], [8.55, 1.61, 3.57], [4.21, 5.12, 4.93], [1.31, 5.83, 0.47], [9.74, 7.53, 2.85], [5.27, 8.41, 2.49], [1.9, 9.47, 9.76], [5.13, 8.67, 8.23], [6.02, 2.93, 4.07], [2.12, 9.42, 7.31], [7.68, 5.28, 7.3], [8.38, 3.13, 8.77], [9.45, 5.38, 1.16], [6.39, 6.67, 5.56], [8.45, 4.82, 4.28], [7.38, 9.34, 3.64], [3.54, 7.79, 0.06], [10.02, 2.29, 0.16], [3.08, 3.1, 6.51], [3.08, 4.45, 8.88], [5.3, 5.67, 8.25], [1.83, 1.4, 2.02], [4.65, 4.97, 0.87], [7.4, 3.8, 1.51], [7.31, 5.2, 10.2], [10.24, 8.08, 0.03], [5.96, 9.96, 10.7], [9.14, 3.02, 6.32], [3.19, 6.77, 2.81], [5.54, 3.07, 9.44], [2.56, 0.85, 5.86], [7.18, 8.83, 6.68], [0.55, 3.81, 7.77], [9.54, 8.84, 5.57], [8.06, 7.59, 8.73], [5.84, 0.46, 2.46]], "Sn": [[2.71, 6.64, 4.69], [4.49, 2.06, 5.48], [8.78, 3.79, 10.77], [0.66, 5.29, 2.21], [1.08, 1.59, 0.17], [8.83, 6.77, 10.44], [1.42, 7.7, 10.63], [3.36, 8.58, 2.01], [3.87, 3.66, 10.49], [6.44, 4.81, 4.87], [2.85, 9.79, 5.45], [5.88, 1.14, 10.11], [1.29, 2.18, 6.82], [10.33, 9.2, 1.86], [6.09, 10.38, 7.37], [1.14, 7.6, 7.24], [8.79, 10.4, 4.59], [0.57, 10.46, 8.5], [9.59, 4.67, 7.5], [6.97, 2.1, 2.44], [6.42, 7.13, 7.55], [3.79, 0.81, 2.25], [9.62, 3.16, 4.36], [6.74, 9.38, 1.66], [4.0, 9.45, 9.82], [3.87, 4.82, 7.1]]}}, "density": {"method": "The volume that VASP's r²SCAN+rVV10 gave after the learned potential's quench.", "known_error": "It was 4% from the measured density (root mean square) in 45 oxide glasses and dense films.", "g_per_cm3": 6.09}, "thermal_conductivity": {"method": "Calculated by the harmonic theory of Allen and Feldman, in r²SCAN+rVV10 without spin, by our plane-wave PAW DFT code. That relaxed the cell's atoms again at its volume, to 0.003 eV/Å, and found its force constants by perturbation theory, at 500 eV and Γ. They were interpolated to 4×4×4 wavevectors, with the long-ranged forces of the Born charges. A mode's diffusivity sums its couplings to the others by the heat flux, and we gave that sum's delta function a Gaussian's standard deviation of 1.1 meV, which is four spacings of the lower half of the modes. The modes have Bose–Einstein statistics, and the structure is frozen at every temperature. Anharmonicity, the long free paths of sound waves, any electrons' heat and a film's interfaces are left out.", "known_error": "It usually reads low, and it failed its check on films. For about 55 bulk oxide glasses at room temperature, it gave a median 0.8 of the measured value, and 0.65 to 1.1 for eight in ten. About a quarter of those were measured as diffusivities, which we multiplied by our own heat capacities. For 19 oxide and nitride films the median was 0.8 too, but that range was 0.5 to 1.6, and it predicted the changes between one laboratory's films no better than assuming none. In–Zn and In–Ga–Zn oxides read 0.45 to 0.75, and no oxide of Hf or Zr could be checked. Other temperatures are nearly unchecked, and the cold values can be much lower still, as Si₃N₄'s was at 100 K.", "at_300_k_w_per_m_k": 0.84, "along_x_y_and_z_at_300_k_w_per_m_k": [0.872, 0.808, 0.841], "by_temperature_w_per_m_k": {"100 K": 0.44, "150 K": 0.597, "200 K": 0.707, "250 K": 0.785, "300 K": 0.84, "400 K": 0.908, "500 K": 0.946, "600 K": 0.968}}, "dielectric_response": {"method": "Perturbation theory in r²SCAN+rVV10 by our DFT code, on a shifted 2×2×2 mesh, with the ions' part from the harmonic modes at Γ. One soft mode can dominate that part in a cell.", "known_error": "These weren't themselves checked against measurements. In 356 oxide cells both constants were a median 2% above those of a method in VASP, whose static constant erred by about 25% against measured oxides. That one was 1.6 to 1.8 times too high for five of nine films with much La or Zr, and only 0.4 to 0.6 of the four highest measured constants, those of Nb₂O₅, SrTa₂O₆, LaLuO₃ and a bismuth borate.", "electronic_dielectric_constant": 4.07, "static_dielectric_constant": 15.8, "mean_born_charges_e": {"Ga": 3.13, "Mg": 2.15, "O": -2.05, "Sn": 4.06}}, "run_times": ["r²SCAN+rVV10 relaxation, perturbation theory with a field and Allen–Feldman sums in our DFT code (103 atoms): 641 s on 16 vCPUs (AMD EPYC)."]}